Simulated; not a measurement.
{"formula": "NaHgReO4", "space_group": "Cmcm", "property": "effective masses", "method": {"name": "r²SCAN+rVV10 without spin–orbit coupling or phonons, as the bare bands' conductivity masses, averaged over each edge's carriers at 300 K", "program": "The DFT code and BoltzTraP2 26.3.1", "known_error": "In our tests against HSE06 with spin–orbit coupling, r²SCAN's mean masses were 8% off for the electrons of 12 semiconductors and 13% off for the holes of nine, which were mostly too light."}, "notes": ["A carrier's mass is the harmonic mean over directions.", "The distance to the next band is the least at one k-point, among the states within 0.1 eV of the edge.", "Spin–orbit coupling on its heavy atoms can change the masses markedly.", "Coordinates of k are in the reciprocal axes of the conventional cell.", "The remaining notes are on the crystal's structure and ground state.", "The gap in r²SCAN+rVV10 is typically 20 to 30% too narrow, by our tests."], "caution": "The crystal's structure or ground state is in some doubt; see the notes after the results.", "values": {"electron_mass_mₑ": 2.7, "electron_masses_by_direction_mₑ": {"along c": 2.4, "along a": 2.5, "along b": 3.3}, "electron_density_of_states_mass_mₑ": 3.4, "effective_density_of_conduction_states_at_300_K_per_cm3": 1.6e+20, "conduction_bottom_at": "Γ", "distance_to_the_next_conduction_band_eV": 0.02, "hole_mass_mₑ": 2.9, "hole_masses_by_direction_mₑ": {"along c": 1.7, "along a": 2.7, "along b": 15}, "hole_density_of_states_mass_mₑ": 5.4, "effective_density_of_valence_states_at_300_K_per_cm3": 3.1e+20, "valence_top_at": "near k = (0.58, 0.02, 0)", "distance_to_the_next_valence_band_eV": 0.39}, "structure": {"cell": {"a": 6.927, "b": 10.823, "c": 7.179}, "sites": [["Na", "4c", 0, 0.0776, 0.25], ["Hg", "4c", 0, 0.4186, 0.25], ["Re", "4c", 0, 0.77, 0.25], ["O", "8f", 0, 0.1333, 0.5581], ["O", "8g", 0.2014, 0.6763, 0.25]], "relaxed_in": "r²SCAN+rVV10", "starting_structure": "a calculated one from the Alexandria database"}, "ground_state": {"method": "r²SCAN+rVV10", "program": "dft", "energy_above_hull_meV_per_atom": 106, "magnetic_order": "none"}, "notes_on_the_results": {"notes": ["The remaining notes are on the crystal's structure and ground state.", "The crystal's relaxation began in space group P2_1/m with 14 atoms in the primitive cell, and ended within 0.03 Å of the higher symmetry of space group Cmcm.", "The crystal's strongest bonds, judged by their lengths, formed layers before its relaxation, and now form a three-dimensional network."]}, "run_times": {"this_property": ["r²SCAN+rVV10 single point with band energies, 5 runs (14 atoms, 40 k-points): from 10 s (bands at 66 k-points) to 23 s (bands at 257 k-points) on 16 vCPUs, summing to 87 s.", "r²SCAN+rVV10 single point with band energies (14 atoms, 40 k-points, bands at 1 k-point): 6 s on 4 vCPUs (AMD EPYC).", "BoltzTraP2, band interpolation and Boltzmann transport (14 atoms, 6 bands, 567 irreducible k-points): 6 s on 4 vCPUs (AMD EPYC).", "Together these used 24 vCPU-minutes."]}}